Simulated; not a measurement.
{"formula": "C10H8N2O5", "space_group": "Ima2", "property": "electric field gradients and quadrupole couplings", "method": {"name": "r²SCAN+rVV10", "program": "dft", "known_error": "In our tests on 74 crystals, 83 quadrupole couplings of various elements lay typically 10% from the measured ones, and within 25% four times in five, though small ones can be far off."}, "notes": ["The gradients are for atoms at rest. Vzz is the tensor's principal value of largest size. A coupling is the size of eQVzz/h, for the isotope's tabulated quadrupole moment Q (Stone, IAEA, INDC(NDS)-0833, 2021). A site's number counts its element's sites in the structure's order.", "Our tests had no ²H, and no ¹⁴N in a molecule. Where water or a CH₃, NH₃ or NH₄ group turns, a measured coupling is an average, and can be far smaller."], "caution": "Some of these results are doubtful; see the notes after them.", "structure": {"cell": {"a": 5.959, "b": 9.065, "c": 17.509}, "sites": [["C", "4b", 0.25, 0.039, 0], ["C", "4b", 0.25, 0.1361, 0.0693], ["C", "4b", 0.25, 0.1694, 0.9535], ["C", "4b", 0.25, 0.2327, 0.518], ["C", "4b", 0.25, 0.5579, 0.2407], ["C", "4b", 0.25, 0.5735, 0.8444], ["C", "4b", 0.25, 0.6092, 0.166], ["C", "4b", 0.25, 0.6567, 0.3014], ["C", "4b", 0.25, 0.6937, 0.786], ["C", "4b", 0.25, 0.7403, 0.6537], ["H", "4b", 0.25, 0.0595, 0.7523], ["H", "4b", 0.25, 0.207, 0.3634], ["H", "4b", 0.25, 0.5336, 0.1179], ["H", "4b", 0.25, 0.5302, 0.9584], ["H", "4b", 0.25, 0.5355, 0.7], ["H", "4b", 0.25, 0.617, 0.3598], ["H", "4b", 0.25, 0.6899, 0.5973], ["H", "4b", 0.25, 0.7198, 0.9339], ["O", "4b", 0.25, 0.0565, 0.3208], ["O", "4b", 0.25, 0.0971, 0.5277], ["O", "4b", 0.25, 0.1194, 0.1392], ["O", "4b", 0.25, 0.1854, 0.8793], ["O", "4b", 0.25, 0.596, 0.488], ["N", "4b", 0.25, 0.6124, 0.917], ["N", "4b", 0.25, 0.6477, 0.713]], "relaxed_in": "r²SCAN+rVV10", "starting_structure": "a measured one from the Crystallography Open Database"}, "values": {"sites": {"C1": {"Vzz_1e21_V_per_m2": 3.3, "asymmetry": 0.36}, "C2": {"Vzz_1e21_V_per_m2": 3.96, "asymmetry": 0.26}, "C3": {"Vzz_1e21_V_per_m2": -3.46, "asymmetry": 0.37}, "C4": {"Vzz_1e21_V_per_m2": 3.25, "asymmetry": 0.35}, "C5": {"Vzz_1e21_V_per_m2": 4.37, "asymmetry": 0.08}, "C6": {"Vzz_1e21_V_per_m2": 3.25, "asymmetry": 0.13}, "C7": {"Vzz_1e21_V_per_m2": 3.84, "asymmetry": 0.36}, "C8": {"Vzz_1e21_V_per_m2": 3.38, "asymmetry": 0.28}, "C9": {"Vzz_1e21_V_per_m2": -2.65, "asymmetry": 0.62}, "C10": {"Vzz_1e21_V_per_m2": -3.84, "asymmetry": 0.85}, "H1": {"Vzz_1e21_V_per_m2": 2.8, "asymmetry": 0.01, "isotope": "2H", "quadrupole_coupling_size_MHz": 0.194, "highest_NQR_line_MHz": 0.146}, "H2": {"Vzz_1e21_V_per_m2": 2.23, "asymmetry": 0.16, "isotope": "2H", "quadrupole_coupling_size_MHz": 0.154, "highest_NQR_line_MHz": 0.122}, "H3": {"Vzz_1e21_V_per_m2": 2.51, "asymmetry": 0.07, "isotope": "2H", "quadrupole_coupling_size_MHz": 0.173, "highest_NQR_line_MHz": 0.133}, "H4": {"Vzz_1e21_V_per_m2": 2.39, "asymmetry": 0.21, "isotope": "2H", "quadrupole_coupling_size_MHz": 0.165, "highest_NQR_line_MHz": 0.133}, "H5": {"Vzz_1e21_V_per_m2": 2.44, "asymmetry": 0.09, "isotope": "2H", "quadrupole_coupling_size_MHz": 0.168, "highest_NQR_line_MHz": 0.13}, "H6": {"Vzz_1e21_V_per_m2": 2.66, "asymmetry": 0.09, "isotope": "2H", "quadrupole_coupling_size_MHz": 0.184, "highest_NQR_line_MHz": 0.142}, "H7": {"Vzz_1e21_V_per_m2": 2.47, "asymmetry": 0.08, "isotope": "2H", "quadrupole_coupling_size_MHz": 0.171, "highest_NQR_line_MHz": 0.132}, "H8": {"Vzz_1e21_V_per_m2": 3.2, "asymmetry": 0.16, "isotope": "2H", "quadrupole_coupling_size_MHz": 0.221, "highest_NQR_line_MHz": 0.175}, "O1": {"Vzz_1e21_V_per_m2": -12.5, "asymmetry": 0.74, "isotope": "17O", "quadrupole_coupling_size_MHz": 7.76, "highest_NQR_line_MHz": 2.14}, "O2": {"Vzz_1e21_V_per_m2": -12.6, "asymmetry": 0.57, "isotope": "17O", "quadrupole_coupling_size_MHz": 7.77, "highest_NQR_line_MHz": 2.21}, "O3": {"Vzz_1e21_V_per_m2": -13.8, "asymmetry": 0.22, "isotope": "17O", "quadrupole_coupling_size_MHz": 8.56, "highest_NQR_line_MHz": 2.54}, "O4": {"Vzz_1e21_V_per_m2": 13.0, "asymmetry": 0.31, "isotope": "17O", "quadrupole_coupling_size_MHz": 8.05, "highest_NQR_line_MHz": 2.37}, "O5": {"Vzz_1e21_V_per_m2": -12.9, "asymmetry": 0.55, "isotope": "17O", "quadrupole_coupling_size_MHz": 7.96, "highest_NQR_line_MHz": 2.27}, "N1": {"Vzz_1e21_V_per_m2": -4.49, "asymmetry": 0.7, "Vzz_axis": "along a", "isotope": "14N", "quadrupole_coupling_size_MHz": 2.22, "highest_NQR_line_MHz": 2.05}, "N2": {"Vzz_1e21_V_per_m2": 2.05, "asymmetry": 0.5, "Vzz_axis": "at 83° to the line to its nearest atom, an H", "isotope": "14N", "quadrupole_coupling_size_MHz": 1.01, "highest_NQR_line_MHz": 0.887}}}, "ground_state": {"method": "r²SCAN+rVV10", "program": "dft", "energy_above_hull_meV_per_atom": 262, "magnetic_order": "none"}, "notes_on_the_results": {"notes": ["By Löwdin's projections, N1's p orbital along the axis of Vzz holds 1.56 electrons, and the two across it 1.31 each on average; N2's p orbital along the axis of Vzz holds 1.19 electrons, and the two across it 1.35 each on average. These counts move charge from anions to cations, so they compare only between sites with like neighbours, and to about 0.03 electron. In our tests such counts followed large changes of a gradient, but not always those of about 10%.", "Where the asymmetry is near 1, Vzz's sign and axis say little.", "The remaining notes are on the crystal's structure and ground state.", "Its volume ends 6% smaller than in the measured structure from which it began. The calculation leaves out thermal and zero-point expansion.", "In our tests on crystals of molecules, so narrow a gap in r²SCAN+rVV10 was typically 25 to 40% narrower than HSE06's, which may itself be too narrow."]}, "run_times": {"this_property": ["r²SCAN+rVV10 single point with electric field gradients (50 atoms, 96 k-points): 19 s on 16 vCPUs (AMD EPYC).", "r²SCAN+rVV10 single point (50 atoms, 96 k-points): 40 s on 16 vCPUs (AMD EPYC).", "Together these used 16 vCPU-minutes."]}}